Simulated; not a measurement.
{"formula": "Sc4Pt2Cu3", "space_group": "P-3m1", "property": "Bader charges", "method": {"name": "r²SCAN, with Bader's analysis of the density", "program": "our DFT code", "known_error": "In our tests on over 100 crystals, our DFT code's and VASP's mean charges of an element differed by 0.01 e in the median, and by about 0.3 e at most, in perchlorates, where our DFT code's match a calculation with all the electrons."}, "notes": ["A Bader charge is not an oxidation state: in a salt it's usually smaller, and in an alloy it also counts how the atoms share the space.", "Our own script averages the atoms' charges, and gives any maximum of the density on a bond between two like atoms of a non-metal or metalloid to those atoms.", "Electrons between the atoms, as in an electride, count as an atom's unless the density has a maximum there.", "The values leave out spin–orbit coupling."], "values": {"mean_charges_e": {"Sc": 1.56, "Pt": -2.08, "Cu": -0.7}, "mean_basin_volumes_Å3": {"Sc": 11.0, "Pt": 28.0, "Cu": 18.0}}, "structure": {"cell": {"a": 4.444, "c": 8.998}, "sites": [["Sc", "2c", 0, 0, 0.3348], ["Sc", "2d", "1/3", "2/3", 0.1117], ["Pt", "2d", "1/3", "2/3", 0.8062], ["Cu", "1a", 0, 0, 0], ["Cu", "2d", "1/3", "2/3", 0.5047]], "relaxed_in": "r²SCAN", "starting_structure": "a calculated one from the Alexandria database"}, "ground_state": {"method": "r²SCAN", "program": "our DFT code", "energy_above_hull_meV_per_atom": 82, "magnetic_order": "none"}, "run_times": {"this_property": ["Our DFT code, r²SCAN single point with Bader charges (9 atoms, 726 k-points): 39 s on 4 vCPUs (AMD EPYC)."]}}